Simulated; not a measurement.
{"formula": "KI", "space_group": "Fm-3m", "property": "the optical frequencies, with the atoms that move in each", "method": {"name": "lattice dynamics at Γ, starting from the crystal as relaxed in BEEF-vdW", "program": "VASP 6.6.1", "run_in": "BEEF-vdW", "as_run": ["VASP calculated the vibrations at Γ from displacements in BEEF-vdW, for the relaxed crystal."], "in_general": "The harmonic frequencies at the zone centre of the primitive cell are calculated in the ground state's own method and magnetic order, for a metal or an insulator. They leave out the longitudinal shift, anharmonicity and the rest of the zone, so they can't show that a crystal is stable. Against 15 or more crystals' measurements, r²SCAN's and HSE06's highest frequency was typically 2 or 3% off, more if soft. Our DFT code gives the force constants, or VASP the forces on displaced atoms, from which our own scripts take them. The scripts impose the crystal's symmetry and the acoustic sum rule, and find the modes."}, "notes": ["VASP calculated the vibrations at Γ from displacements in BEEF-vdW, for the relaxed crystal."], "values": {"lowest_optical_vibration_at_Γ_in_cm⁻¹": 93, "highest_vibration_at_Γ_without_the_longitudinal_shift_in_cm⁻¹": 93}, "structure": {"cell": {"a": 7.243}, "sites": [["K", "4a", 0, 0, 0], ["I", "4b", 0.5, 0.5, 0.5]], "relaxed_in": "BEEF-vdW", "starting_structure": "a measured one from the Crystallography Open Database"}, "notes_on_the_results": {"notes": ["Optical vibrations at Γ in cm⁻¹: 93 (×3). Its kinetic energy is 76% K and 24% I. In a polar crystal these are the transverse frequencies.", "Each element's frequency in cm⁻¹, if one of its atoms moved in every primitive cell, all in step, with the other atoms held, as a root mean square over sites and directions: K 82 and I 45. The root mean square of all the frequencies at Γ, with the three acoustic ones as zero, is 66 cm⁻¹."]}, "run_times": {"this_calculation": ["VASP, BEEF-vdW forces in one displaced cell for Γ phonons, 2 runs (2 atoms, 5×5×5 k-mesh): 30 to 35 s each on 16 vCPUs."]}}